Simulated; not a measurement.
{"formula": "MnNi3Ga", "space_group": "C2/c", "property": "relaxed structure and formation energy", "method": {"name": "r²SCAN", "program": "dft", "known_error": "On magnetic metals in our tests, it missed measured formation enthalpies by 0.08 eV per atom and volumes by 2% on average. Its competing phases and elements may have used any of our builds. Put on one zero, their energies agreed within 0.13 meV per atom in nine of ten, but about one magnetic run in fifty ended in another state."}, "notes": ["A learned potential took the relaxation's first steps, and DFT finished it. No distortion of lower symmetry was looked for, except any that an order of spins or orbitals brings, so the crystal may be unstable against one.", "The hull is built from a list of measured and predicted phases of these elements, in the same method. Most of those were relaxed by a learned potential and then loosely by DFT, which in a few left the potential's cell as it was.", "In our tests the cohesive energies of 22 transition metals missed by 0.4 eV per atom on average, and a compound carries its elements' errors in proportion.", "The states at the Fermi level are averaged over about 0.1 eV.", "A label such as Ni1 counts that element's sites, in the structure's order.", "The formation energy is relative to antiferromagnetic δ-Mn (lower in r²SCAN than its usual form), ferromagnetic fcc Ni and α-Ga.", "Our list of phases has no other structure of this formula, so none was compared.", "r²SCAN can give a metal moments that are too large, or that the real one lacks, and can choose the wrong order."], "values": {"formation_energy_eV_per_atom": -0.279, "energy_above_hull_meV_per_atom": 51, "cohesive_energy_eV_per_atom": 4.28, "band_gap_eV": 0.0, "states_at_fermi_level_per_eV_per_atom": 0.53, "unenhanced_sommerfeld_coefficient_mJ_per_K2_per_mol_of_atoms": 1.24, "density_g_per_cm3": 8.61, "volume_Å3_per_atom": 11.61, "magnetic_order": "antiferromagnetic", "kind_of_order_is_decided_in_this_method": true, "net_moment_μB_per_formula_unit": 0.0, "dimensions_of_bonding": 3, "is_polar": false, "nearest_neighbours_Å": {"Ni–Ga": 2.46, "Mn–Ni": 2.48}, "neighbours": {"Mn": "9 Ni (4 at 2.48, 4 at 2.52 and 1 at 2.60 Å) and 3 Ga (2 at 2.67 and 1 at 2.74 Å) [cuboctahedron]", "Ni1": "3 Ga (2 at 2.46 and 1 at 2.58 Å), 2 Mn at 2.48 Å and 7 Ni (4 at 2.50, 1 at 2.64 and 2 at 2.67 Å) [cuboctahedron]", "Ni2": "4 Mn at 2.52 Å, 4 Ga at 2.53 Å and 4 Ni (1 at 2.64, 1 at 2.65 and 2 at 2.67 Å) [cuboctahedron]", "Ni3": "2 Ga at 2.47 Å, 3 Mn (2 at 2.48 and 1 at 2.60 Å) and 7 Ni at 2.49 to 2.67 Å [cuboctahedron]", "Ga": "9 Ni at 2.46 to 2.58 Å and 3 Mn (2 at 2.67 and 1 at 2.74 Å) [cuboctahedron]"}, "shortest_distances_of_other_pairs_Å": {"Mn–Mn": 3.8, "Ga–Ga": 3.84}, "lowest_mixture_of_other_formulas": [{"formula": "Ni2MnGa", "space_group": "I4/mmm", "share_of_atoms": 0.6, "formation_energy_eV_per_atom": -0.391, "structure_is_from": "the Materials Project"}, {"formula": "Ni3Ga", "space_group": "Pm-3m", "share_of_atoms": 0.2, "formation_energy_eV_per_atom": -0.278, "structure_is_from": "the Materials Project"}, {"formula": "MnNi3", "space_group": "Pm-3m", "share_of_atoms": 0.2, "formation_energy_eV_per_atom": -0.203, "structure_is_from": "the Materials Project"}], "energy_above_that_mixture_meV_per_atom": 51}, "structure": {"cell": {"a": 4.242, "b": 13.205, "c": 4.238, "beta": 102.11}, "sites": [["Mn", "4e", 0, 0.1473, 0.25], ["Ni", "4e", 0, 0.55, 0.25], ["Ni", "4e", 0, 0.7498, 0.25], ["Ni", "4e", 0, 0.9502, 0.25], ["Ga", "4e", 0, 0.3547, 0.25]], "relaxed_in": "r²SCAN", "before_relaxation": {"source": "a calculated one from the Alexandria database", "space_group": "C2/c", "cell": {"a": 4.304, "b": 13.167, "c": 4.306, "beta": 104.37}, "sites": [["Mn", "4e", 0, 0.1462, 0.25], ["Ni", "4e", 0, 0.5506, 0.25], ["Ni", "4e", 0, 0.7495, 0.25], ["Ni", "4e", 0, 0.9502, 0.25], ["Ga", "4e", 0, 0.3538, 0.25]]}}, "notes_on_the_results": {"notes": ["The relaxed crystal is itself among the listed phases, one from Alexandria."]}, "run_times": {"relaxation_and_ground_state": ["The learned potential PET-OMat, first guess at the structure, which DFT may not use (10 atoms): 15 s on 4 vCPUs (AMD EPYC).", "r²SCAN single point (10 atoms, 108 k-points, spin-polarised): 26 s on 4 vCPUs (AMD EPYC).", "r²SCAN single point, 16 runs (spin-polarised): from 14 s (10 atoms, 450 k-points, light settings) to 74 s (20 atoms, 384 k-points) on 16 vCPUs, summing to 7.7 min.", "r²SCAN relaxation, 2 runs (spin-polarised): 26 s (10 atoms, 336 k-points, 7 steps) and 38 s (20 atoms, 168 k-points, 6 steps) on 16 vCPUs (AMD EPYC).", "r²SCAN single point with band energies, 2 runs (20 atoms, 384 k-points, bands at 171 k-points, spin-polarised): 78 s to 1.7 min each on 16 vCPUs (AMD EPYC).", "Together these used 3.2 vCPU-hours."]}}